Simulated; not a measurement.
{"formula": "RbSiH3", "space_group": "P2_1/m", "property": "refractive index and optical absorption", "method": {"name": "r²SCAN by independent particles, moved to HSE06's gap, without excitons, local fields, phonons or spin–orbit coupling", "program": "dft", "known_error": "In our tests on 54 crystals with direct gaps over 1.2 eV, it missed the refractive index measured below the gap by 3% on average, while Abbe numbers were about a quarter too high, and absorption near the edge was often only half the measured."}, "notes": ["The onsets share the error of HSE06's gap. In our tests on 150 semiconductors to which it gave 1 to 4 eV, HSE06 missed the measured gap by 0.3 eV on average, and was up to about 1 eV too narrow in ionic ones.", "Coordinates of k are in the reciprocal axes of the conventional cell.", "The remaining notes are on the crystal's structure and ground state.", "The gap in r²SCAN is typically 20 to 30% too narrow, by our tests."], "values": {"refractive_index_at_long_wavelengths": 1.87, "electronic_permittivity": 3.48, "refractive_index_at_589_nm": 1.98, "refractive_index_at_589_nm_by_polarisation": {"at 40° from c": 1.93, "at 21° from a": 1.99, "along b": 2.02}, "birefringence_at_long_wavelengths": 0.044, "birefringence_at_589_nm": 0.085, "abbe_number": 8.7, "onset_of_direct_absorption_at_1_per_μm_eV": 3.08, "onset_above_band_gap_eV": 0.26, "onset_of_direct_absorption_at_10_per_μm_eV": 3.15, "direct_absorption_at_589_nm_per_μm": 0, "efficiency_of_an_ideal_solar_cell_0.5_μm_thick_by_direct_absorption_percent": 3.3}, "structure": {"cell": {"a": 4.946, "b": 5.512, "c": 7.106, "beta": 109.05}, "sites": [["Rb", "2e", 0.1119, 0.25, 0.2481], ["Si", "2e", 0.4293, 0.25, 0.8165], ["H", "2e", 0.131, 0.25, 0.838], ["H", "4f", 0.3535, 0.0463, 0.6589]], "relaxed_in": "r²SCAN", "starting_structure": "a calculated one from the Open Quantum Materials Database"}, "ground_state": {"method": "r²SCAN", "program": "dft", "energy_above_hull_meV_per_atom": 42, "magnetic_order": "none"}, "notes_on_the_results": {"notes": ["Every transition is moved up by 0.51 eV, which makes the least direct gap 3.08 eV, as in HSE06. The band gap in HSE06 is 2.81 eV, and without phonons nothing is absorbed between the two.", "The transition across r²SCAN's least direct gap, at a point near k = (0.04, 0, −0.41), is allowed: its Kane energy 2|p|²/m is 1.50 eV, as a mean over polarisations.", "The polarisations' onsets lie close together: their spread, from where one reaches 1 per μm to where all do, is 0.05 eV.", "Up to 10 eV, the mean ε₂, smoothed, has peaks of 4.6 at 4.3 eV, 4.2 at 7.5 eV and 3.0 at 8.8 eV.", "Sunlight (AM1.5G) offers 3.0 mA/cm² above the band gap of 2.81 eV, of which a film 500 nm thick on a mirror, with no reflection at its front, absorbs 1.4 by direct transitions. With only the radiative loss of a perfect absorber with that gap, a film's efficiency would be 3.3%."]}, "run_times": {"this_property": ["HSE06 single point with band energies (10 atoms, 48 k-points, bands at 3 k-points): 10 s on 16 vCPUs (AMD EPYC).", "r²SCAN single point with independent-particle optics, 2 runs (10 atoms, 90 k-points): 7 s (1 k-point for the optics, 18 empty bands) and 90 s (37 empty bands) on 4 vCPUs (AMD EPYC).", "Together these used 9.1 vCPU-minutes."]}}